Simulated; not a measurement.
{"formula": "VRu2Rh", "space_group": "P4/mmm", "property": "orbital make-up of the electronic states", "method": {"name": "r²SCAN, with Löwdin's projections of the states", "program": "our DFT code", "known_error": "In our tests on 61 crystals, our DFT code and VASP agreed within 0.05 eV on a centre and 1 point on a share nine times in ten, but another choice of orbitals often changes a share by 10 to 60% of itself, and typically moves a centre by 0.1 eV, or by 0.3 for an early metal's d and 0.7 for a metal's p."}, "notes": ["Our DFT code projects the states on free atoms' orbitals, made orthogonal by Löwdin's method, and our own script averages over energy, so counts and shares are approximate.", "A shell's centre is the mean energy of the middle 80% of its filled states, over all its element's atoms, and its marks are the means around their 10% and 90% points. Its count includes its share of the bonds, so a formally empty shell has one too.", "Energies are from the Fermi level, and states are counted down to −12 eV, or −17 for V 3d. A shell may have gaps between its marks, so its centre is a mean and needn't be a level. Weight in a distant band can pull a mark far out, and the centre too.", "Densities of states are of both spins, and are converged to about 5%, except beside narrow peaks and in dips. Those at the Fermi level are averaged over about 0.1 eV, so beside a steep edge they take in its tail.", "The rest of the states lies in shells that aren't named, such as most elements' outer s, or in no orbital, as between the atoms. Most metals' empty p shells aren't projected on, so their neighbours' counts and shares take in part of that weight."], "values": {"filled_shells": {"V 3d": {"electrons_per_atom": 3.8, "centre_eV": -2.14, "lower_mark_eV": -4.9, "upper_mark_eV": -0.4}, "Ru 4d": {"electrons_per_atom": 7.2, "centre_eV": -2.87, "lower_mark_eV": -5.2, "upper_mark_eV": -0.6}, "Rh 4d": {"electrons_per_atom": 8.2, "centre_eV": -3.25, "lower_mark_eV": -5.2, "upper_mark_eV": -0.9}}, "states_at_the_fermi_level_per_eV_per_atom": 0.93, "mean_states_per_eV_per_atom_in_ranges_from_the_fermi_level": {"−1.5 to 0 eV": 1.21, "−0.3 to 0 eV": 0.98, "0 to 0.3 eV": 0.9, "0 to 1.5 eV": 1.0}, "shares_at_the_fermi_level_percent": {"Ru 4d": 54, "V 3d": 21, "Rh 4d": 14, "the rest": 11}, "states_at_the_fermi_level_per_eV_per_atom_of_its_element": {"V 3d": 0.76, "Ru 4d": 1.0, "Rh 4d": 0.54}}, "structure": {"cell": {"a": 3.762, "c": 3.795}, "sites": [["V", "1a", 0, 0, 0], ["Ru", "2e", 0, 0.5, 0.5], ["Rh", "1c", 0.5, 0.5, 0]], "relaxed_in": "r²SCAN", "starting_structure": "a calculated one from the Alexandria database"}, "ground_state": {"method": "r²SCAN", "program": "our DFT code", "energy_above_hull_meV_per_atom": 63, "magnetic_order": "none"}, "notes_on_the_results": {"notes": ["Within 1.5 eV of the Fermi level the density of states, per eV and atom and averaged over about 0.1 eV, is highest (1.59) at +1.25 eV. Within 1.5 eV of the Fermi level it is lowest (0.56) at +0.60 eV."]}, "run_times": {"this_property": ["Our DFT code, r²SCAN single point with density of states (4 atoms, 900 k-points, 5,508-point k-mesh for the density of states): 23 s on 4 vCPUs (AMD EPYC)."]}}